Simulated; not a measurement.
{"formula": "Gd8Rh5C12", "space_group": "C2/m", "property": "magnetic moments under pressure", "method": {"name": "r²SCAN, from cells of slightly less and more volume with the shape and atoms relaxed, at 0 K", "program": "dft", "known_error": "In our tests of r²SCAN on three strongly magnetic metals, the net moment's fall with pressure was within 12% of the measured one in two of them, but three times too small in YFe₂, and in 29 crystals whose d ln m/d ln V was 1 or more, another meta-GGA found no magnetic order in half, and typically differed by a factor of two in the rest."}, "notes": ["The remaining notes are on the crystal's structure and ground state.", "r²SCAN can choose the wrong magnetic order in a metal."], "caution": "The crystal's structure or ground state is in some doubt; see the notes after the results.", "values": {"log_moment_slope_with_log_volume": 0.05, "hydrostatic_bulk_modulus_GPa": 110}, "structure": {"cell": {"a": 27.928, "b": 3.622, "c": 7.463, "beta": 93.11}, "sites": [["Gd", "4i", 0.2944, 0, 0.8792], ["Gd", "4i", 0.3012, 0, 0.3893], ["Gd", "4i", 0.4121, 0, 0.1702], ["Gd", "4i", 0.4532, 0, 0.7062], ["Rh", "2a", 0, 0, 0], ["Rh", "4i", 0.1084, 0, 0.4856], ["Rh", "4i", 0.1174, 0, 0.1275], ["C", "4i", 0.023, 0, 0.7568], ["C", "4i", 0.0483, 0, 0.6165], ["C", "4i", 0.1594, 0, 0.8861], ["C", "4i", 0.168, 0, 0.3498], ["C", "4i", 0.207, 0, 0.8716], ["C", "4i", 0.2158, 0, 0.3679]], "relaxed_in": "r²SCAN", "starting_structure": "a calculated one from the Materials Project"}, "ground_state": {"method": "r²SCAN", "program": "dft", "energy_above_hull_meV_per_atom": 0, "magnetic_order": "antiferromagnetic", "kind_of_order_is_decided_in_this_method": false}, "notes_on_the_results": {"notes": ["With 2% less and more volume (steps of 0.02 in ln V), and the shape and atoms relaxed, in the same magnetic order, the pressure changes by +2.31 and −2.08 GPa, which is a bulk modulus of 110 GPa. Each 1% of volume changes a by 0.24%, b by 0.42% and c by 0.33%, and the angles too.", "The integral of the spin density's size, which is 2.32 μB per atom, changes by −0.10% when squeezed and by +0.11% when stretched, so d ln m/d ln V is 0.05.", "The remaining notes are on the crystal's structure and ground state.", "The magnetic order is undecided, since the lowest states are too close to rank with confidence."]}, "run_times": {"this_property": ["r²SCAN relaxation in a fixed cell, 7 runs (50 atoms, 150 k-points, spin-polarised): from 2.9 min to 7.8 min (both of those: 7 steps) on 16 vCPUs, summing to 34 min."]}}